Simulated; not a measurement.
{"material": "amorphous Al₂Ge₂O₇ on 4H-SiC", "family": "amorphous insulators on GaN and silicon carbide", "design": {"channel": "4H-SiC", "host": "Ge", "guest": "Al", "share": 0.5, "nitrogen": 0}, "what": "one periodic stack of amorphous Al₂Ge₂O₇ and 4H-SiC(0001), with two interfaces", "formula": "Al20C120Ge20H24O82Si120", "method": "Quenched from the melt with the learned potential PET-MAD, and partly relaxed in r²SCAN with the channel's inner planes held. The barriers use this stack's line-up, HSE06 edges for the channel, and dielectric-dependent PBE0 edges for the vibrating glass. The channel is two mirrored halves, whose backs are capped with hydrogen and face each other across a gap.", "check_against_measurements": {"summary": "Barriers for holes were compared with 18 photoemission values from three groups, mostly of simple oxides on GaN. A change of insulator within one group's values was 0.63 eV off, against 1.03 eV for predicting no change, but among the metal oxides alone it was hardly better than predicting no change. Barriers for electrons failed the same check (1.6 eV off, no better than no change), and oxynitrides, the interface's own dipole and the other properties are unchecked.", "properties": {"barrier for holes": {"bar": "missed, with an error in a change of 0.63 eV, where 0.5 was allowed and predicting no change gives 1.03", "least_change_taken_as_resolved": "0.65 eV"}}, "failed": {"barrier for electrons": "an error in a change of 1.63 eV, against a bar of 0.50 and 1.60 for predicting no change"}}, "known_limit": "Against 12 measured cases on GaN and SiC, ten of this method's conduction edges were within about 0.8 eV, as often high as low. MgO's was about 3 eV too low, and that of an oxide of Al and Ti 1.5 eV too high. So a change in the barrier for electrons between insulators was no better than predicting none.", "caveats": ["By our own rule, a cell is partly crystallised if its cations' strongest Bragg peak is over half a perfect crystal's. Glassy ones have 0.15 to 0.4 of it, and some lie between.", "The hybrid's gaps of these glasses can miss those of real films by about 2 eV either way. Silica's is 9.9 eV against a measured 8.9 (Afanas'ev and Stesmans, 2000), and MgO's barriers on GaN are 2.3 eV for holes and 0.1 for electrons, against a measured 1.2 and 2.8 (Supardan and colleagues, 2019)."], "against_photoemission": "This very pair wasn't compared. In the check's Al₂O₃ on 4H-SiC, the insulator's conduction edge over the channel's valence edge is 0.82 eV below one group's measured value, and the barrier for holes is 0.71 eV above one group's measured value. In the check's Al₂Hf₂O₇ on 4H-SiC, the insulator's conduction edge over the channel's valence edge is 0.24 eV below one group's measured value, and the barrier for holes is 1.01 eV above one group's measured value. This design may miss by another amount.", "quench_ps": 13.8, "partly_crystallised": false, "strongest_bragg_peak_of_the_cations": 0.229, "barriers_ev": {"electrons": 0.017, "holes": 3.631}, "r2scan_gap_at_one_k_point_ev": 1.802, "largest_force_left_ev_angstrom": 0.082, "structure_from_learned_potential": {"lattice_angstrom": [[9.228, 5.328, 0.0], [-9.228, 5.328, 0.0], [0.0, 0.0, 46.605]], "sites_fractional": [["Si", 0.9897, 0.4949, 0.589], ["Si", 0.1645, 0.8328, 0.5866], ["Si", 0.9978, 0.0003, 0.5884], ["Si", 0.1574, 0.3271, 0.5877], ["Si", 0.3209, 0.6591, 0.5889], ["Si", 0.3281, 0.1613, 0.5852], ["Si", 0.4907, 0.4898, 0.5893], ["Si", 0.6612, 0.8309, 0.5891], ["Si", 0.4965, 0.9978, 0.5876], ["Si", 0.6628, 0.3341, 0.588], ["Si", 0.8368, 0.6669, 0.5894], ["Si", 0.8268, 0.162, 0.5883], ["C", 0.159, 0.6624, 0.5746], ["C", 0.3313, 0.9964, 0.5735], ["C", 0.1623, 0.1637, 0.5734], ["C", 0.3282, 0.4963, 0.5754], ["C", 0.4929, 0.8274, 0.5753], ["C", 0.4955, 0.3301, 0.5738], ["C", 0.6632, 0.662, 0.5779], ["C", 0.8289, 0.9963, 0.5747], ["C", 0.6629, 0.1659, 0.5746], ["C", 0.8288, 0.5001, 0.5742], ["C", 0.9971, 0.8333, 0.5747], ["C", 0.9925, 0.3301, 0.5748], ["Si", 0.1652, 0.6655, 0.5342], ["Si", 0.3333, 0.9992, 0.5334], ["Si", 0.1655, 0.1662, 0.5336], ["Si", 0.3326, 0.4995, 0.5345], ["Si", 0.4986, 0.832, 0.5345], ["Si", 0.4995, 0.3333, 0.5337], ["Si", 0.6661, 0.6657, 0.5352], ["Si", 0.8326, 0.9995, 0.5343], ["Si", 0.6664, 0.1668, 0.5342], ["Si", 0.8328, 0.5003, 0.5341], ["Si", 0.9991, 0.8331, 0.5341], ["Si", 0.9983, 0.3327, 0.5343], ["C", 0.1667, 0.5, 0.5206], ["C", 0.3333, 0.8333, 0.5206], ["C", 0.1667, 1.0, 0.5206], ["C", 0.3333, 0.3333, 0.5206], ["C", 0.5, 0.6667, 0.5206], ["C", 0.5, 0.1667, 0.5206], ["C", 0.6667, 0.5, 0.5206], ["C", 0.8333, 0.8333, 0.5206], ["C", 0.6667, 1.0, 0.5206], ["C", 0.8333, 0.3333, 0.5206], ["C", 0.0, 0.6667, 0.5206], ["C", 0.0, 0.1667, 0.5206], ["Si", 0.1667, 0.5, 0.48], ["Si", 0.3333, 0.8333, 0.48], ["Si", 0.1667, 1.0, 0.48], ["Si", 0.3333, 0.3333, 0.48], ["Si", 0.5, 0.6667, 0.48], ["Si", 0.5, 0.1667, 0.48], ["Si", 0.6667, 0.5, 0.48], ["Si", 0.8333, 0.8333, 0.48], ["Si", 0.6667, 1.0, 0.48], ["Si", 0.8333, 0.3333, 0.48], ["Si", 0.0, 0.6667, 0.48], ["Si", 0.0, 0.1667, 0.48], ["C", 0.1667, 0.6667, 0.4664], ["C", 0.3333, 0.0, 0.4664], ["C", 0.1667, 0.1667, 0.4664], ["C", 0.3333, 0.5, 0.4664], ["C", 0.5, 0.8333, 0.4664], ["C", 0.5, 0.3333, 0.4664], ["C", 0.6667, 0.6667, 0.4664], ["C", 0.8333, 0.0, 0.4664], ["C", 0.6667, 0.1667, 0.4664], ["C", 0.8333, 0.5, 0.4664], ["C", 0.0, 0.8333, 0.4664], ["C", 0.0, 0.3333, 0.4664], ["Si", 0.1667, 0.6667, 0.4259], ["Si", 0.3333, 0.0, 0.4259], ["Si", 0.1667, 0.1667, 0.4259], ["Si", 0.3333, 0.5, 0.4259], ["Si", 0.5, 0.8333, 0.4259], ["Si", 0.5, 0.3333, 0.4259], ["Si", 0.6667, 0.6667, 0.4259], ["Si", 0.8333, 0.0, 0.4259], ["Si", 0.6667, 0.1667, 0.4259], ["Si", 0.8333, 0.5, 0.4259], ["Si", 0.0, 0.8333, 0.4259], ["Si", 0.0, 0.3333, 0.4259], ["C", 1.0, 0.5, 0.4125], ["C", 0.1667, 0.8333, 0.4125], ["C", 0.0, 0.0, 0.4125], ["C", 0.1667, 0.3333, 0.4125], ["C", 0.3333, 0.6667, 0.4125], ["C", 0.3333, 0.1667, 0.4125], ["C", 0.5, 0.5, 0.4125], ["C", 0.6667, 0.8333, 0.4125], ["C", 0.5, 1.0, 0.4125], ["C", 0.6667, 0.3333, 0.4125], ["C", 0.8333, 0.6667, 0.4125], ["C", 0.8333, 0.1667, 0.4125], ["Si", 1.0, 0.5, 0.3719], ["Si", 0.1667, 0.8333, 0.3719], ["Si", 0.0, 0.0, 0.3719], ["Si", 0.1667, 0.3333, 0.3719], ["Si", 0.3333, 0.6667, 0.3719], ["Si", 0.3333, 0.1667, 0.3719], ["Si", 0.5, 0.5, 0.3719], ["Si", 0.6667, 0.8333, 0.3719], ["Si", 0.5, 1.0, 0.3719], ["Si", 0.6667, 0.3333, 0.3719], ["Si", 0.8333, 0.6667, 0.3719], ["Si", 0.8333, 0.1667, 0.3719], ["C", 0.1667, 0.6667, 0.3584], ["C", 0.3333, 0.0, 0.3584], ["C", 0.1667, 0.1667, 0.3584], ["C", 0.3333, 0.5, 0.3584], ["C", 0.5, 0.8333, 0.3584], ["C", 0.5, 0.3333, 0.3584], ["C", 0.6667, 0.6667, 0.3584], ["C", 0.8333, 0.0, 0.3584], ["C", 0.6667, 0.1667, 0.3584], ["C", 0.8333, 0.5, 0.3584], ["C", 0.0, 0.8333, 0.3584], ["C", 0.0, 0.3333, 0.3584], ["H", 0.1667, 0.6667, 0.3354], ["H", 0.3333, 0.0, 0.3354], ["H", 0.1667, 0.1667, 0.3354], ["H", 0.3333, 0.5, 0.3354], ["H", 0.5, 0.8333, 0.3354], ["H", 0.5, 0.3333, 0.3354], ["H", 0.6667, 0.6667, 0.3354], ["H", 0.8333, 0.0, 0.3354], ["H", 0.6667, 0.1667, 0.3354], ["H", 0.8333, 0.5, 0.3354], ["H", 0.0, 0.8333, 0.3354], ["H", 0.0, 0.3333, 0.3354], ["Si", 0.0071, 0.508, 0.9995], ["Si", 0.1712, 0.844, 0.0016], ["Si", 0.0037, 0.0103, 0.0003], ["Si", 0.1692, 0.3374, 0.9992], ["Si", 0.3342, 0.677, 0.9993], ["Si", 0.3415, 0.174, 0.9988], ["Si", 0.5126, 0.5105, 0.9971], ["Si", 0.6695, 0.8491, 0.9979], ["Si", 0.5045, 0.0061, 0.0002], ["Si", 0.6663, 0.3363, 0.9993], ["Si", 0.8388, 0.6753, 0.9991], ["Si", 0.8402, 0.1771, 0.002], ["C", 0.1686, 0.6736, 0.0142], ["C", 0.3396, 0.0074, 0.014], ["C", 0.1727, 0.1732, 0.013], ["C", 0.3393, 0.507, 0.0103], ["C", 0.5013, 0.8387, 0.0134], ["C", 0.504, 0.3428, 0.0133], ["C", 0.6728, 0.6784, 0.0115], ["C", 0.8372, 0.0081, 0.0141], ["C", 0.6707, 0.1721, 0.014], ["C", 0.8366, 0.5059, 0.0118], ["C", 0.001, 0.8407, 0.0135], ["C", 0.0065, 0.3419, 0.014], ["Si", 0.167, 0.6676, 0.0542], ["Si", 0.3349, 0.0014, 0.0541], ["Si", 0.168, 0.1679, 0.0536], ["Si", 0.3348, 0.5009, 0.0527], ["Si", 0.5001, 0.8342, 0.0538], ["Si", 0.5004, 0.3353, 0.0535], ["Si", 0.6676, 0.6687, 0.053], ["Si", 0.8336, 0.0008, 0.0541], ["Si", 0.667, 0.1674, 0.0542], ["Si", 0.8337, 0.501, 0.0533], ["Si", 0.9994, 0.8343, 0.054], ["Si", 0.0013, 0.3348, 0.0542], ["C", 0.1667, 0.5, 0.0674], ["C", 0.3333, 0.8333, 0.0674], ["C", 0.1667, 1.0, 0.0674], ["C", 0.3333, 0.3333, 0.0674], ["C", 0.5, 0.6667, 0.0674], ["C", 0.5, 0.1667, 0.0674], ["C", 0.6667, 0.5, 0.0674], ["C", 0.8333, 0.8333, 0.0674], ["C", 0.6667, 1.0, 0.0674], ["C", 0.8333, 0.3333, 0.0674], ["C", 0.0, 0.6667, 0.0674], ["C", 0.0, 0.1667, 0.0674], ["Si", 0.1667, 0.5, 0.1081], ["Si", 0.3333, 0.8333, 0.1081], ["Si", 0.1667, 1.0, 0.1081], ["Si", 0.3333, 0.3333, 0.1081], ["Si", 0.5, 0.6667, 0.1081], ["Si", 0.5, 0.1667, 0.1081], ["Si", 0.6667, 0.5, 0.1081], ["Si", 0.8333, 0.8333, 0.1081], ["Si", 0.6667, 1.0, 0.1081], ["Si", 0.8333, 0.3333, 0.1081], ["Si", 0.0, 0.6667, 0.1081], ["Si", 0.0, 0.1667, 0.1081], ["C", 0.1667, 0.6667, 0.1216], ["C", 0.3333, 0.0, 0.1216], ["C", 0.1667, 0.1667, 0.1216], ["C", 0.3333, 0.5, 0.1216], ["C", 0.5, 0.8333, 0.1216], ["C", 0.5, 0.3333, 0.1216], ["C", 0.6667, 0.6667, 0.1216], ["C", 0.8333, 0.0, 0.1216], ["C", 0.6667, 0.1667, 0.1216], ["C", 0.8333, 0.5, 0.1216], ["C", 0.0, 0.8333, 0.1216], ["C", 0.0, 0.3333, 0.1216], ["Si", 0.1667, 0.6667, 0.1621], ["Si", 0.3333, 0.0, 0.1621], ["Si", 0.1667, 0.1667, 0.1621], ["Si", 0.3333, 0.5, 0.1621], ["Si", 0.5, 0.8333, 0.1621], ["Si", 0.5, 0.3333, 0.1621], ["Si", 0.6667, 0.6667, 0.1621], ["Si", 0.8333, 0.0, 0.1621], ["Si", 0.6667, 0.1667, 0.1621], ["Si", 0.8333, 0.5, 0.1621], ["Si", 0.0, 0.8333, 0.1621], ["Si", 0.0, 0.3333, 0.1621], ["C", 1.0, 0.5, 0.1755], ["C", 0.1667, 0.8333, 0.1755], ["C", 0.0, 0.0, 0.1755], ["C", 0.1667, 0.3333, 0.1755], ["C", 0.3333, 0.6667, 0.1755], ["C", 0.3333, 0.1667, 0.1755], ["C", 0.5, 0.5, 0.1755], ["C", 0.6667, 0.8333, 0.1755], ["C", 0.5, 1.0, 0.1755], ["C", 0.6667, 0.3333, 0.1755], ["C", 0.8333, 0.6667, 0.1755], ["C", 0.8333, 0.1667, 0.1755], ["Si", 1.0, 0.5, 0.2161], ["Si", 0.1667, 0.8333, 0.2161], ["Si", 0.0, 0.0, 0.2161], ["Si", 0.1667, 0.3333, 0.2161], ["Si", 0.3333, 0.6667, 0.2161], ["Si", 0.3333, 0.1667, 0.2161], ["Si", 0.5, 0.5, 0.2161], ["Si", 0.6667, 0.8333, 0.2161], ["Si", 0.5, 1.0, 0.2161], ["Si", 0.6667, 0.3333, 0.2161], ["Si", 0.8333, 0.6667, 0.2161], ["Si", 0.8333, 0.1667, 0.2161], ["C", 0.1667, 0.6667, 0.2296], ["C", 0.3333, 0.0, 0.2296], ["C", 0.1667, 0.1667, 0.2296], ["C", 0.3333, 0.5, 0.2296], ["C", 0.5, 0.8333, 0.2296], ["C", 0.5, 0.3333, 0.2296], ["C", 0.6667, 0.6667, 0.2296], ["C", 0.8333, 0.0, 0.2296], ["C", 0.6667, 0.1667, 0.2296], ["C", 0.8333, 0.5, 0.2296], ["C", 0.0, 0.8333, 0.2296], ["C", 0.0, 0.3333, 0.2296], ["H", 0.1667, 0.6667, 0.2526], ["H", 0.3333, 0.0, 0.2526], ["H", 0.1667, 0.1667, 0.2526], ["H", 0.3333, 0.5, 0.2526], ["H", 0.5, 0.8333, 0.2526], ["H", 0.5, 0.3333, 0.2526], ["H", 0.6667, 0.6667, 0.2526], ["H", 0.8333, 0.0, 0.2526], ["H", 0.6667, 0.1667, 0.2526], ["H", 0.8333, 0.5, 0.2526], ["H", 0.0, 0.8333, 0.2526], ["H", 0.0, 0.3333, 0.2526], ["Al", 0.4168, 0.2625, 0.8911], ["Ge", 0.4197, 0.3472, 0.7936], ["O", 0.0988, 0.7066, 0.9212], ["O", 0.9989, 0.0046, 0.7595], ["Al", 0.2662, 0.4159, 0.909], ["Ge", 0.9585, 0.3181, 0.6855], ["O", 0.0981, 0.4523, 0.8252], ["O", 0.0756, 0.6676, 0.6668], ["O", 0.2223, 0.9386, 0.8102], ["Ge", 0.4714, 0.9036, 0.698], ["O", 0.2353, 0.1492, 0.8754], ["Ge", 0.2036, 0.9885, 0.8958], ["O", 0.3175, 0.4247, 0.8131], ["O", 0.0392, 0.9191, 0.9165], ["O", 0.8592, 0.383, 0.8703], ["O", 0.9988, 0.781, 0.7291], ["O", 0.3985, 0.7013, 0.8425], ["O", 0.3243, 0.6943, 0.9647], ["Ge", 0.4048, 0.2958, 0.6429], ["O", 0.5727, 0.2914, 0.8726], ["Al", 0.1197, 0.2952, 0.8035], ["O", 0.8394, 0.6806, 0.7826], ["O", 0.0033, 0.0234, 0.9649], ["O", 0.7442, 0.3038, 0.7579], ["O", 0.9813, 0.6481, 0.833], ["O", 0.8239, 0.3314, 0.6698], ["O", 0.1895, 0.8718, 0.8697], ["O", 0.2903, 0.6361, 0.6236], ["O", 0.4854, 0.2544, 0.6719], ["Al", 0.5058, 0.1659, 0.9461], ["O", 0.4715, 0.4614, 0.6248], ["O", 0.8661, 0.6744, 0.6258], ["O", 0.9664, 0.4894, 0.6233], ["O", 0.6907, 0.0269, 0.7611], ["O", 0.4511, 0.0937, 0.7712], ["Al", 0.6903, 0.0461, 0.9451], ["O", 0.6485, 0.3196, 0.9653], ["O", 0.2254, 0.3966, 0.8694], ["O", 0.7105, 0.9028, 0.83], ["O", 0.2338, 0.552, 0.9155], ["Ge", 0.4034, 0.0517, 0.8065], ["O", 0.6537, 0.1696, 0.9209], ["O", 0.2272, 0.0841, 0.7211], ["Al", 0.9372, 0.4645, 0.8377], ["O", 0.5058, 0.7563, 0.7858], ["O", 0.1, 0.2403, 0.9117], ["Ge", 0.1296, 0.9045, 0.7056], ["O", 0.1636, 0.4631, 0.676], ["O", 0.3069, 0.9411, 0.6943], ["O", 0.8501, 0.1834, 0.9661], ["O", 0.5086, 0.9902, 0.8238], ["Ge", 0.0006, 0.1696, 0.9457], ["Al", 0.7709, 0.465, 0.779], ["Al", 0.1508, 0.1626, 0.746], ["O", 0.1635, 0.8536, 0.9675], ["O", 0.0203, 0.2814, 0.7731], ["Al", 0.6063, 0.1253, 0.7526], ["O", 0.9762, 0.3738, 0.7204], ["O", 0.2032, 0.3185, 0.7243], ["O", 0.0365, 0.1694, 0.8324], ["O", 0.838, 0.0452, 0.9242], ["Ge", 0.8955, 0.8185, 0.755], ["O", 0.5443, 0.5289, 0.9616], ["O", 0.2438, 0.2511, 0.6649], ["Al", 0.092, 0.1945, 0.872], ["O", 0.8106, 0.1412, 0.6237], ["O", 0.5845, 0.4414, 0.7778], ["Ge", 0.0302, 0.7826, 0.6459], ["O", 0.657, 0.8431, 0.6243], ["O", 0.7233, 0.781, 0.7424], ["O", 0.4542, 0.2401, 0.8202], ["O", 0.6335, 0.9928, 0.6762], ["O", 0.6615, 0.3512, 0.6226], ["O", 0.7383, 0.5283, 0.6738], ["Ge", 0.2216, 0.6387, 0.6574], ["Al", 0.8656, 0.9128, 0.9073], ["O", 0.8511, 0.6838, 0.9619], ["Ge", 0.607, 0.8436, 0.7541], ["Al", 0.8095, 0.4514, 0.6466], ["Ge", 0.2731, 0.3886, 0.6916], ["O", 0.3599, 0.171, 0.9647], ["O", 0.1491, 0.3231, 0.9638], ["Al", 0.1029, 0.8366, 0.8369], ["O", 0.4766, 0.8002, 0.7271], ["O", 0.505, 0.9987, 0.6228], ["Al", 0.6306, 0.3741, 0.8387], ["O", 0.6668, 0.5516, 0.8359], ["O", 0.1367, 0.307, 0.6217], ["Ge", 0.5345, 0.8397, 0.8196], ["O", 0.518, 0.3224, 0.7231], ["O", 0.5225, 0.0233, 0.9645], ["O", 0.9471, 0.8609, 0.8307], ["O", 0.6674, 0.8841, 0.9644], ["Ge", 0.9401, 0.3708, 0.7565], ["O", 0.4222, 0.4058, 0.9086], ["O", 0.5376, 0.0817, 0.717], ["Ge", 0.6836, 0.5819, 0.9357], ["Al", 0.7264, 0.3282, 0.8971], ["Ge", 0.2747, 0.5189, 0.8405], ["Al", 0.8907, 0.9855, 0.8381], ["Ge", 0.5829, 0.4312, 0.693], ["O", 0.0414, 0.9023, 0.6731], ["Al", 0.8313, 0.6766, 0.8215], ["O", 0.9622, 0.5281, 0.7715], ["O", 0.9295, 0.0141, 0.8751], ["O", 0.381, 0.753, 0.6744], ["Ge", 0.6514, 0.9931, 0.6396], ["O", 0.7363, 0.7357, 0.9144], ["O", 0.3746, 0.1015, 0.9126], ["Al", 0.0258, 0.7862, 0.9428], ["O", 0.0221, 0.5123, 0.9645], ["O", 0.3255, 0.1499, 0.6203], ["O", 0.1728, 0.8463, 0.6216], ["O", 0.9725, 0.1692, 0.6761], ["Al", 0.4148, 0.1434, 0.7072], ["O", 0.2445, 0.2342, 0.7794], ["O", 0.4605, 0.5005, 0.6869], ["O", 0.7729, 0.3907, 0.8153], ["Al", 0.0637, 0.1613, 0.6455], ["O", 0.0051, 0.006, 0.6236], ["O", 0.7205, 0.4675, 0.9165], ["Ge", 0.1726, 0.6216, 0.9413]]}, "structure_after_r2scan": {"lattice_angstrom": [[9.228, 5.328, 0.0], [-9.228, 5.328, 0.0], [0.0, 0.0, 46.605]], "sites_fractional": [["Si", 0.9889, 0.4912, 0.589], ["Si", 0.1651, 0.8304, 0.5864], ["Si", 0.9991, 0.9976, 0.5881], ["Si", 0.1587, 0.3255, 0.5878], ["Si", 0.3215, 0.6565, 0.589], ["Si", 0.3282, 0.1586, 0.585], ["Si", 0.4923, 0.4891, 0.5894], ["Si", 0.6619, 0.8281, 0.5886], ["Si", 0.4959, 0.9946, 0.5877], ["Si", 0.6608, 0.3301, 0.5879], ["Si", 0.8374, 0.6657, 0.5895], ["Si", 0.8269, 0.1595, 0.5882], ["C", 0.1587, 0.6595, 0.5749], ["C", 0.3314, 0.9941, 0.5734], ["C", 0.1633, 0.1623, 0.5734], ["C", 0.3291, 0.4947, 0.5756], ["C", 0.4929, 0.8251, 0.5753], ["C", 0.4955, 0.3283, 0.5739], ["C", 0.6641, 0.6603, 0.5777], ["C", 0.8298, 0.9946, 0.5747], ["C", 0.6626, 0.1637, 0.5748], ["C", 0.8275, 0.4969, 0.5747], ["C", 0.9978, 0.8309, 0.5745], ["C", 0.9933, 0.328, 0.5749], ["Si", 0.1651, 0.6649, 0.5342], ["Si", 0.3334, 0.9988, 0.5333], ["Si", 0.1657, 0.166, 0.5336], ["Si", 0.3328, 0.4992, 0.5345], ["Si", 0.4984, 0.8315, 0.5344], ["Si", 0.4995, 0.3329, 0.5337], ["Si", 0.6664, 0.6654, 0.535], ["Si", 0.833, 0.9993, 0.5342], ["Si", 0.6662, 0.1665, 0.5341], ["Si", 0.8324, 0.4997, 0.5342], ["Si", 0.9992, 0.8328, 0.534], ["Si", 0.9984, 0.3323, 0.5343], ["C", 0.1667, 0.5, 0.5206], ["C", 0.3333, 0.8333, 0.5206], ["C", 0.1667, 1.0, 0.5206], ["C", 0.3333, 0.3333, 0.5206], ["C", 0.5, 0.6667, 0.5206], ["C", 0.5, 0.1667, 0.5206], ["C", 0.6667, 0.5, 0.5206], ["C", 0.8333, 0.8333, 0.5206], ["C", 0.6667, 1.0, 0.5206], ["C", 0.8333, 0.3333, 0.5206], ["C", 0.0, 0.6667, 0.5206], ["C", 0.0, 0.1667, 0.5206], ["Si", 0.1667, 0.5, 0.48], ["Si", 0.3333, 0.8333, 0.48], ["Si", 0.1667, 1.0, 0.48], ["Si", 0.3333, 0.3333, 0.48], ["Si", 0.5, 0.6667, 0.48], ["Si", 0.5, 0.1667, 0.48], ["Si", 0.6667, 0.5, 0.48], ["Si", 0.8333, 0.8333, 0.48], ["Si", 0.6667, 1.0, 0.48], ["Si", 0.8333, 0.3333, 0.48], ["Si", 0.0, 0.6667, 0.48], ["Si", 0.0, 0.1667, 0.48], ["C", 0.1667, 0.6667, 0.4664], ["C", 0.3333, 0.0, 0.4664], ["C", 0.1667, 0.1667, 0.4664], ["C", 0.3333, 0.5, 0.4664], ["C", 0.5, 0.8333, 0.4664], ["C", 0.5, 0.3333, 0.4664], ["C", 0.6667, 0.6667, 0.4664], ["C", 0.8333, 0.0, 0.4664], ["C", 0.6667, 0.1667, 0.4664], ["C", 0.8333, 0.5, 0.4664], ["C", 0.0, 0.8333, 0.4664], ["C", 0.0, 0.3333, 0.4664], ["Si", 0.1667, 0.6667, 0.4259], ["Si", 0.3333, 0.0, 0.4259], ["Si", 0.1667, 0.1667, 0.4259], ["Si", 0.3333, 0.5, 0.4259], ["Si", 0.5, 0.8333, 0.4259], ["Si", 0.5, 0.3333, 0.4259], ["Si", 0.6667, 0.6667, 0.4259], ["Si", 0.8333, 0.0, 0.4259], ["Si", 0.6667, 0.1667, 0.4259], ["Si", 0.8333, 0.5, 0.4259], ["Si", 0.0, 0.8333, 0.4259], ["Si", 0.0, 0.3333, 0.4259], ["C", 1.0, 0.5, 0.4125], ["C", 0.1667, 0.8333, 0.4125], ["C", 0.0, 0.0, 0.4125], ["C", 0.1667, 0.3333, 0.4125], ["C", 0.3333, 0.6667, 0.4125], ["C", 0.3333, 0.1667, 0.4125], ["C", 0.5, 0.5, 0.4125], ["C", 0.6667, 0.8333, 0.4125], ["C", 0.5, 1.0, 0.4125], ["C", 0.6667, 0.3333, 0.4125], ["C", 0.8333, 0.6667, 0.4125], ["C", 0.8333, 0.1667, 0.4125], ["Si", 1.0, 0.5, 0.3719], ["Si", 0.1667, 0.8333, 0.3719], ["Si", 0.0, 0.0, 0.3719], ["Si", 0.1667, 0.3333, 0.3719], ["Si", 0.3333, 0.6667, 0.3719], ["Si", 0.3333, 0.1667, 0.3719], ["Si", 0.5, 0.5, 0.3719], ["Si", 0.6667, 0.8333, 0.3719], ["Si", 0.5, 1.0, 0.3719], ["Si", 0.6667, 0.3333, 0.3719], ["Si", 0.8333, 0.6667, 0.3719], ["Si", 0.8333, 0.1667, 0.3719], ["C", 0.1667, 0.6667, 0.3584], ["C", 0.3333, 0.0, 0.3584], ["C", 0.1667, 0.1667, 0.3584], ["C", 0.3333, 0.5, 0.3584], ["C", 0.5, 0.8333, 0.3584], ["C", 0.5, 0.3333, 0.3584], ["C", 0.6667, 0.6667, 0.3584], ["C", 0.8333, 0.0, 0.3584], ["C", 0.6667, 0.1667, 0.3584], ["C", 0.8333, 0.5, 0.3584], ["C", 0.0, 0.8333, 0.3584], ["C", 0.0, 0.3333, 0.3584], ["H", 0.1667, 0.6667, 0.3354], ["H", 0.3333, 0.0, 0.3354], ["H", 0.1667, 0.1667, 0.3354], ["H", 0.3333, 0.5, 0.3354], ["H", 0.5, 0.8333, 0.3354], ["H", 0.5, 0.3333, 0.3354], ["H", 0.6667, 0.6667, 0.3354], ["H", 0.8333, 0.0, 0.3354], ["H", 0.6667, 0.1667, 0.3354], ["H", 0.8333, 0.5, 0.3354], ["H", 0.0, 0.8333, 0.3354], ["H", 0.0, 0.3333, 0.3354], ["Si", 0.0072, 0.5054, 0.9998], ["Si", 0.171, 0.8406, 0.0018], ["Si", 0.0035, 0.0062, 0.0007], ["Si", 0.1688, 0.3341, 0.9992], ["Si", 0.3349, 0.6742, 0.9996], ["Si", 0.3405, 0.1708, 0.9994], ["Si", 0.5118, 0.5073, 0.9976], ["Si", 0.6694, 0.8453, 0.9985], ["Si", 0.5041, 0.0025, 0.001], ["Si", 0.6659, 0.3336, 0.9995], ["Si", 0.8385, 0.6719, 0.9997], ["Si", 0.8397, 0.1738, 0.0022], ["C", 0.1692, 0.6712, 0.0142], ["C", 0.339, 0.0045, 0.0141], ["C", 0.1722, 0.1705, 0.0131], ["C", 0.3387, 0.5042, 0.0103], ["C", 0.5014, 0.8357, 0.0137], ["C", 0.5037, 0.3401, 0.0135], ["C", 0.6727, 0.6756, 0.0117], ["C", 0.8373, 0.0054, 0.0142], ["C", 0.6708, 0.17, 0.014], ["C", 0.8365, 0.5029, 0.0119], ["C", 0.0011, 0.8377, 0.0136], ["C", 0.0061, 0.3394, 0.0138], ["Si", 0.1671, 0.6672, 0.0542], ["Si", 0.3346, 0.0007, 0.0542], ["Si", 0.1679, 0.1675, 0.0537], ["Si", 0.3345, 0.5002, 0.0529], ["Si", 0.4999, 0.8335, 0.054], ["Si", 0.5003, 0.3348, 0.0536], ["Si", 0.6677, 0.6683, 0.0532], ["Si", 0.8336, 0.0003, 0.0542], ["Si", 0.6671, 0.1671, 0.0542], ["Si", 0.8336, 0.5003, 0.0534], ["Si", 0.9994, 0.8338, 0.0541], ["Si", 0.0012, 0.3344, 0.0542], ["C", 0.1667, 0.5, 0.0674], ["C", 0.3333, 0.8333, 0.0674], ["C", 0.1667, 1.0, 0.0674], ["C", 0.3333, 0.3333, 0.0674], ["C", 0.5, 0.6667, 0.0674], ["C", 0.5, 0.1667, 0.0674], ["C", 0.6667, 0.5, 0.0674], ["C", 0.8333, 0.8333, 0.0674], ["C", 0.6667, 1.0, 0.0674], ["C", 0.8333, 0.3333, 0.0674], ["C", 0.0, 0.6667, 0.0674], ["C", 0.0, 0.1667, 0.0674], ["Si", 0.1667, 0.5, 0.1081], ["Si", 0.3333, 0.8333, 0.1081], ["Si", 0.1667, 1.0, 0.1081], ["Si", 0.3333, 0.3333, 0.1081], ["Si", 0.5, 0.6667, 0.1081], ["Si", 0.5, 0.1667, 0.1081], ["Si", 0.6667, 0.5, 0.1081], ["Si", 0.8333, 0.8333, 0.1081], ["Si", 0.6667, 1.0, 0.1081], ["Si", 0.8333, 0.3333, 0.1081], ["Si", 0.0, 0.6667, 0.1081], ["Si", 0.0, 0.1667, 0.1081], ["C", 0.1667, 0.6667, 0.1216], ["C", 0.3333, 0.0, 0.1216], ["C", 0.1667, 0.1667, 0.1216], ["C", 0.3333, 0.5, 0.1216], ["C", 0.5, 0.8333, 0.1216], ["C", 0.5, 0.3333, 0.1216], ["C", 0.6667, 0.6667, 0.1216], ["C", 0.8333, 0.0, 0.1216], ["C", 0.6667, 0.1667, 0.1216], ["C", 0.8333, 0.5, 0.1216], ["C", 0.0, 0.8333, 0.1216], ["C", 0.0, 0.3333, 0.1216], ["Si", 0.1667, 0.6667, 0.1621], ["Si", 0.3333, 0.0, 0.1621], ["Si", 0.1667, 0.1667, 0.1621], ["Si", 0.3333, 0.5, 0.1621], ["Si", 0.5, 0.8333, 0.1621], ["Si", 0.5, 0.3333, 0.1621], ["Si", 0.6667, 0.6667, 0.1621], ["Si", 0.8333, 0.0, 0.1621], ["Si", 0.6667, 0.1667, 0.1621], ["Si", 0.8333, 0.5, 0.1621], ["Si", 0.0, 0.8333, 0.1621], ["Si", 0.0, 0.3333, 0.1621], ["C", 1.0, 0.5, 0.1755], ["C", 0.1667, 0.8333, 0.1755], ["C", 0.0, 0.0, 0.1755], ["C", 0.1667, 0.3333, 0.1755], ["C", 0.3333, 0.6667, 0.1755], ["C", 0.3333, 0.1667, 0.1755], ["C", 0.5, 0.5, 0.1755], ["C", 0.6667, 0.8333, 0.1755], ["C", 0.5, 1.0, 0.1755], ["C", 0.6667, 0.3333, 0.1755], ["C", 0.8333, 0.6667, 0.1755], ["C", 0.8333, 0.1667, 0.1755], ["Si", 1.0, 0.5, 0.2161], ["Si", 0.1667, 0.8333, 0.2161], ["Si", 0.0, 0.0, 0.2161], ["Si", 0.1667, 0.3333, 0.2161], ["Si", 0.3333, 0.6667, 0.2161], ["Si", 0.3333, 0.1667, 0.2161], ["Si", 0.5, 0.5, 0.2161], ["Si", 0.6667, 0.8333, 0.2161], ["Si", 0.5, 1.0, 0.2161], ["Si", 0.6667, 0.3333, 0.2161], ["Si", 0.8333, 0.6667, 0.2161], ["Si", 0.8333, 0.1667, 0.2161], ["C", 0.1667, 0.6667, 0.2296], ["C", 0.3333, 0.0, 0.2296], ["C", 0.1667, 0.1667, 0.2296], ["C", 0.3333, 0.5, 0.2296], ["C", 0.5, 0.8333, 0.2296], ["C", 0.5, 0.3333, 0.2296], ["C", 0.6667, 0.6667, 0.2296], ["C", 0.8333, 0.0, 0.2296], ["C", 0.6667, 0.1667, 0.2296], ["C", 0.8333, 0.5, 0.2296], ["C", 0.0, 0.8333, 0.2296], ["C", 0.0, 0.3333, 0.2296], ["H", 0.1667, 0.6667, 0.2526], ["H", 0.3333, 0.0, 0.2526], ["H", 0.1667, 0.1667, 0.2526], ["H", 0.3333, 0.5, 0.2526], ["H", 0.5, 0.8333, 0.2526], ["H", 0.5, 0.3333, 0.2526], ["H", 0.6667, 0.6667, 0.2526], ["H", 0.8333, 0.0, 0.2526], ["H", 0.6667, 0.1667, 0.2526], ["H", 0.8333, 0.5, 0.2526], ["H", 0.0, 0.8333, 0.2526], ["H", 0.0, 0.3333, 0.2526], ["Al", 0.409, 0.24, 0.8926], ["Ge", 0.4423, 0.3297, 0.7957], ["O", 0.1103, 0.7048, 0.9213], ["O", 0.0221, 0.9902, 0.7601], ["Al", 0.2645, 0.3969, 0.9115], ["Ge", 0.9638, 0.2936, 0.6852], ["O", 0.1101, 0.4444, 0.8288], ["O", 0.085, 0.6602, 0.667], ["O", 0.2377, 0.9286, 0.8114], ["Ge", 0.4821, 0.8835, 0.698], ["O", 0.2316, 0.1227, 0.8769], ["Ge", 0.2028, 0.962, 0.8978], ["O", 0.3271, 0.3954, 0.8153], ["O", 0.0328, 0.8991, 0.9165], ["O", 0.83, 0.3733, 0.8668], ["O", 0.0173, 0.7667, 0.7287], ["O", 0.4177, 0.6751, 0.8427], ["O", 0.328, 0.69, 0.9647], ["Ge", 0.4362, 0.2946, 0.6412], ["O", 0.5667, 0.2773, 0.8749], ["Al", 0.1417, 0.2586, 0.8024], ["O", 0.8603, 0.6662, 0.7827], ["O", 0.0021, 0.0157, 0.9651], ["O", 0.7545, 0.2774, 0.7602], ["O", 1.0, 0.6382, 0.833], ["O", 0.8356, 0.3243, 0.6716], ["O", 0.2007, 0.8557, 0.8706], ["O", 0.2932, 0.6316, 0.6239], ["O", 0.4978, 0.2441, 0.6723], ["Al", 0.5029, 0.1579, 0.9475], ["O", 0.478, 0.4601, 0.6249], ["O", 0.8685, 0.6727, 0.6258], ["O", 0.9615, 0.4801, 0.6235], ["O", 0.7032, 0.0038, 0.7623], ["O", 0.4628, 0.0683, 0.7717], ["Al", 0.6887, 0.0377, 0.9457], ["O", 0.6462, 0.3152, 0.9654], ["O", 0.2341, 0.3756, 0.871], ["O", 0.7228, 0.8784, 0.8282], ["O", 0.2286, 0.5329, 0.916], ["Ge", 0.42, 0.0334, 0.8073], ["O", 0.6547, 0.1644, 0.9218], ["O", 0.2458, 0.0672, 0.7205], ["Al", 0.9532, 0.4563, 0.8372], ["O", 0.5165, 0.7309, 0.7851], ["O", 0.0976, 0.2234, 0.9122], ["Ge", 0.1456, 0.8884, 0.7045], ["O", 0.1679, 0.4495, 0.6783], ["O", 0.3224, 0.9256, 0.6931], ["O", 0.8492, 0.1768, 0.966], ["O", 0.5177, 0.9624, 0.8244], ["Ge", 0.9972, 0.1593, 0.9462], ["Al", 0.7859, 0.447, 0.7782], ["Al", 0.1741, 0.1457, 0.7454], ["O", 0.1615, 0.847, 0.9676], ["O", 0.0382, 0.2705, 0.7756], ["Al", 0.6183, 0.1013, 0.7532], ["O", 0.9563, 0.2894, 0.7219], ["O", 0.219, 0.3001, 0.7243], ["O", 0.0501, 0.1486, 0.8325], ["O", 0.8349, 0.0357, 0.9242], ["Ge", 0.9164, 0.8036, 0.7552], ["O", 0.5435, 0.5243, 0.9621], ["O", 0.2659, 0.2518, 0.6635], ["Al", 0.0966, 0.1753, 0.8731], ["O", 0.8077, 0.1398, 0.6236], ["O", 0.6006, 0.4277, 0.7778], ["Ge", 0.0338, 0.7711, 0.6454], ["O", 0.6589, 0.8376, 0.6239], ["O", 0.7434, 0.7646, 0.7431], ["O", 0.4804, 0.2219, 0.8207], ["O", 0.6374, 0.9786, 0.6753], ["O", 0.6514, 0.3402, 0.6237], ["O", 0.7465, 0.5148, 0.6742], ["Ge", 0.227, 0.625, 0.6581], ["Al", 0.8616, 0.9009, 0.908], ["O", 0.85, 0.6765, 0.9622], ["Ge", 0.6221, 0.8223, 0.7541], ["Al", 0.8094, 0.4325, 0.6472], ["Ge", 0.2856, 0.3763, 0.6916], ["O", 0.3578, 0.1655, 0.9653], ["O", 0.1473, 0.3162, 0.9636], ["Al", 0.1176, 0.8254, 0.8378], ["O", 0.4959, 0.7821, 0.7267], ["O", 0.5043, 0.9928, 0.6231], ["Al", 0.669, 0.3633, 0.8431], ["O", 0.6864, 0.5333, 0.8369], ["O", 0.1404, 0.3067, 0.6219], ["Ge", 0.5453, 0.8138, 0.819], ["O", 0.5365, 0.3045, 0.7237], ["O", 0.522, 0.0171, 0.9651], ["O", 0.9603, 0.8452, 0.8315], ["O", 0.6667, 0.8778, 0.9648], ["Ge", 0.9487, 0.3429, 0.7565], ["O", 0.4176, 0.3815, 0.9115], ["O", 0.5475, 0.0593, 0.718], ["Ge", 0.6832, 0.575, 0.9367], ["Al", 0.7193, 0.3203, 0.899], ["Ge", 0.2834, 0.4954, 0.8417], ["Al", 0.9004, 0.967, 0.8384], ["Ge", 0.5932, 0.418, 0.6942], ["O", 0.052, 0.8908, 0.6733], ["Al", 0.8469, 0.6607, 0.8216], ["O", 0.9737, 0.5098, 0.7662], ["O", 0.9281, 0.9996, 0.8754], ["O", 0.3846, 0.7251, 0.6768], ["Ge", 0.6529, 0.9867, 0.6386], ["O", 0.7273, 0.7254, 0.9149], ["O", 0.3722, 0.0803, 0.9144], ["Al", 0.0238, 0.7704, 0.9434], ["O", 0.0234, 0.5113, 0.9645], ["O", 0.3311, 0.147, 0.6201], ["O", 0.1764, 0.8418, 0.6216], ["O", 0.9847, 0.1528, 0.6738], ["Al", 0.4327, 0.1279, 0.7068], ["O", 0.2664, 0.2163, 0.7795], ["O", 0.4743, 0.4906, 0.6899], ["O", 0.7961, 0.384, 0.8139], ["Al", 0.0879, 0.1592, 0.6444], ["O", 0.0132, 0.0029, 0.6231], ["O", 0.7343, 0.4713, 0.9171], ["Ge", 0.177, 0.6129, 0.9416]]}, "definitions": "The barrier for holes is the channel's valence edge less the insulator's, and that for electrons is the insulator's conduction edge less the channel's. By our own rule, the glass's valence edge passes over one filled level for every 20 anions, which in oxides usually puts it 0.2 to 0.7 eV under the highest, and with nitrogen can put it further. Its conduction edge passes over up to as many empty levels that are spread over fewer than ten atoms.", "run_times": ["r²SCAN and HSE06 on the channel's crystal (8 atoms): 8 s on 16 vCPUs (Intel Xeon).", "melt, quench and vibrations of the glass with PET-MAD, 6 runs (121 atoms): 3,716 to 3,879 s each on 4 vCPUs (AMD EPYC).", "r²SCAN relaxation of the glass in the DFT code, 6 runs (121 atoms): 170 to 587 s each on 16 vCPUs (AMD EPYC, Intel Xeon).", "levels of the glass in the DFT code, once with HSE06 and twice with dielectric-dependent PBE0, 6 runs (121 atoms): 421 to 585 s each on 16 vCPUs (AMD EPYC, Intel Xeon).", "melt and quench of the insulator on the channel with PET-MAD, 10 runs (290 atoms): 1,272 to 2,353 s each on 16 vCPUs (AMD EPYC).", "r²SCAN relaxation of the stack in the DFT code, 10 runs (386 atoms): 254 to 558 s each on 16 vCPUs (AMD EPYC, Intel Xeon)."]}